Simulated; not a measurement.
{"formula": "YAl7N8", "space_group": "Cm", "property": "lattice thermal conductivity", "of": {"temperature_K": 300}, "method": {"name": "the phonons' Boltzmann equation with three-phonon, four-phonon and isotope scattering, and wave-like tunnelling between branches, on forces from r²SCAN", "program": "The DFT code, phono3py 4.13 and FourPhonon 1.3, with our own scripts for the force constants", "known_error": "In our test of r²SCAN near 300 K on 44 crystals that are bonded in three dimensions, it lay typically 13% above single crystals' measured values and 50% above polycrystals', and one in ten was off by a factor of 2."}, "notes": ["The conductivity is the ordered model's. Scattering by disorder is left out, so the disordered alloy's may be several times lower, above all where it mixes unlike masses.", "The conductivity is a mean over directions, for the perfect lattice as it is at 0 K, whether or not that survives to this temperature.", "The force constants were fitted to the forces in 142 randomly displaced supercells, with Born charges found by perturbation theory with r²SCAN.", "The strongest bonds set the cubic forces' share, which says little of a loosely held atom.", "The carriers' medians are weighted by the heat that each mode carries, and that of the free path needn't be the product of the other two. These medians follow whichever modes still carry the heat, so more scattering can raise them.", "Branches are counted from the lowest at each wavevector.", "The phonons' mesh has 490 wavevectors, and a listed mode's share of the heat is that of all its equivalent wavevectors together. The modes nearest Γ also stand for the longer waves that the mesh misses, so their shares, and those of the lowest frequencies, depend on the mesh.", "Tunnelling between branches is in the conductivity, and is left out of the shares of the heat and of the medians. Tunnelling isn't calculated again for any figure in grains, with one isotope or without four-phonon scattering.", "The grains' walls are taken to scatter every phonon.", "This cell is nearly made up of copies of a smaller one, whose branches it folds together, so tunnelling's share isn't settled. In our test, on structures that a learned potential relaxed and with its forces, practically pure MgO, Si and AlN in cells of 16 to 64 atoms got 11 to 25% less conductivity than in their own cells, and up to 22% of it counted as tunnelling, against under 1%.", "Wavevectors q are in the reciprocal axes of the conventional cell.", "The remaining notes are on the crystal's structure and ground state.", "The gap in r²SCAN is typically 20 to 30% too narrow, by our tests."], "structure": {"cell": {"a": 10.182, "b": 6.377, "c": 7.505, "beta": 132.21}, "sites": [["Y", "2a", 0, 0, 0], ["Al", "2a", 0.0957, 0, 0.6747], ["Al", "2a", 0.5066, 0, 0.017], ["Al", "2a", 0.5782, 0, 0.6701], ["Al", "4b", 0.2526, 0.2555, 0.5069], ["Al", "4b", 0.3453, 0.2474, 0.1841], ["N", "2a", 0.219, 0, 0.0078], ["N", "2a", 0.285, 0, 0.6752], ["N", "2a", 0.7011, 0, 0.0124], ["N", "2a", 0.7467, 0, 0.6391], ["N", "4b", 0.0348, 0.2706, 0.1953], ["N", "4b", 0.4445, 0.2547, 0.5126]], "relaxed_in": "r²SCAN", "starting_structure": "an ordered model of a disordered alloy, made by putting other elements into a structure from the Materials Project or the Crystallography Open Database and relaxing it with the learned potential PET-OMat"}, "values": {"conductivity_W_per_m_K": 41, "conductivity_by_axis_W_per_m_K": {"a": 40, "b": 43, "c": 41}, "isotopically_pure_conductivity_W_per_m_K": 41, "conductivity_in_100_nm_grains_W_per_m_K": 20, "lattice_thermal_diffusivity_mm2_per_s": 17, "isochoric_heat_capacity_MJ_per_m3_K": 2.35, "heat_carriers": {"median_free_path_nm": 120, "median_speed_km_per_s": 4.6, "median_lifetime_ps": 27, "percent_of_heat_capacity_that_carries_half_the_heat": 1.2}, "frequency_below_which_heat_is_carried_cm-1": {"50%": 105, "90%": 366}, "percent_of_heat_by_frequency_cm-1": {"0 to 50": 14, "50 to 100": 32, "100 to 150": 16, "150 to 200": 8, "200 to 250": 7, "250 to 300": 6, "300 to 350": 5, "350 to 400": 4, "400 to 450": 4, "over 450": 4}, "percent_of_heat_by_branch": {"1": 21, "2": 24, "3": 20, "4": 4, "5": 3, "6": 4, "7 to 48": 24}, "modes_that_carry_the_most_heat": [{"branch": 2, "at": "q = (0, 1/7, 0)", "equivalent_wavevectors": 2, "frequency_cm-1": 41, "speed_km_per_s": 5.4, "lifetime_ps": 210, "percent_of_heat": 2.6}, {"branch": 3, "at": "q = (0, 1/7, 0)", "equivalent_wavevectors": 2, "frequency_cm-1": 68, "speed_km_per_s": 8.6, "lifetime_ps": 74, "percent_of_heat": 2.4}, {"branch": 3, "at": "q = (1/5, 1/7, 0)", "equivalent_wavevectors": 4, "frequency_cm-1": 107, "speed_km_per_s": 8.6, "lifetime_ps": 44, "percent_of_heat": 2.4}, {"branch": 1, "at": "q = (0, 1/7, 0)", "equivalent_wavevectors": 2, "frequency_cm-1": 36, "speed_km_per_s": 4.9, "lifetime_ps": 220, "percent_of_heat": 2.2}, {"branch": 3, "at": "q = (1/5, 1/7, −1/7)", "equivalent_wavevectors": 4, "frequency_cm-1": 91, "speed_km_per_s": 8.3, "lifetime_ps": 44, "percent_of_heat": 2.1}, {"branch": 3, "at": "q = (0, 0, 1/7)", "equivalent_wavevectors": 2, "frequency_cm-1": 81, "speed_km_per_s": 9.0, "lifetime_ps": 57, "percent_of_heat": 2.1}, {"branch": 3, "at": "q = (1/5, 0, 0)", "equivalent_wavevectors": 2, "frequency_cm-1": 81, "speed_km_per_s": 9.0, "lifetime_ps": 55, "percent_of_heat": 2.0}, {"branch": 3, "at": "q = (1/5, 0, −1/7)", "equivalent_wavevectors": 2, "frequency_cm-1": 65, "speed_km_per_s": 8.9, "lifetime_ps": 63, "percent_of_heat": 1.9}], "heat_capacity_weighted_anharmonic_linewidth_percent_of_frequency": 0.37, "cubic_forces_at_classical_thermal_displacements_percent_of_harmonic": 12, "four_phonon_percent_of_heat_carrying_phonons_scattering": 2, "tunnelling_percent_of_conductivity": null}, "ground_state": {"method": "r²SCAN", "program": "dft", "energy_above_hull_meV_per_atom": 152, "magnetic_order": "none"}, "notes_on_the_results": {"notes": ["The conductivity would be 2% higher without four-phonon scattering, and 2% lower in the relaxation-time approximation.", "Our own correction for the longest sound waves, which phono3py's mesh samples poorly, gives 15% of the conductivity.", "A separate calculation of its harmonic spectrum, by frozen waves, found no imaginary mode at its own wavevectors."]}, "run_times": {"this_property": ["Drawing of randomly displaced supercells: 2 s on 4 vCPUs (Intel Xeon).", "r²SCAN single point, 92 runs: from 5 s (80 atoms, 4 k-points) to 13 s (80 atoms, 2×2×2 k-mesh) on 16 vCPUs (AMD EPYC), summing to 12 min.", "r²SCAN single point, 54 runs: from 8 s (48 atoms, 4 k-points) to 14 s (48 atoms, 2×2×2 k-mesh) on 4 vCPUs (AMD EPYC), summing to 10 min.", "r²SCAN DFPT permittivity and Born charges with their ground state (16 atoms, 45 k-points, 45-point k-mesh for the density and further k-points of its own for the field's response): 12 s on 16 vCPUs (AMD EPYC).", "phono3py and FourPhonon, phonon Boltzmann transport with three-phonon scattering and randomly sampled four-phonon processes, after a fit of force constants to given forces (16 atoms, 490 three-phonon q-points): 11 min on 16 vCPUs (AMD EPYC).", "Together these used 6.9 vCPU-hours."]}}